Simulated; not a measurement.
{"formula": "C13H13N3O5", "space_group": "P-1", "property": "relaxed structure and formation energy", "method": {"name": "r²SCAN+rVV10", "program": "dft", "known_error": "On molecular and organic crystals with hydrogen in our tests, none with a Hubbard U, it put 14 formation energies 0.1 eV per atom below their measured enthalpies, and made volumes 5% too small, on average. Its competing phases and elements may have used any of our builds. Put on one zero, their energies agreed within 0.13 meV per atom in nine of ten, but about one magnetic run in fifty ended in another state."}, "notes": ["The hull is built from a list of measured and predicted phases of these elements, in the same method. Most of those were relaxed by a learned potential and then loosely by DFT, which in a few left the potential's cell as it was.", "The formation energy leaves out zero-point energy, which matters with so much hydrogen.", "The cohesive energy is relative to free atoms, and not to free molecules.", "An organic compound can lie far above the hull and still keep, since its bonds change only over high barriers.", "The groups are judged by their atoms' distances, and leave out bonds to metals.", "A label such as C1 counts that element's sites, in the structure's order.", "The formation energy is relative to graphite, H₂ molecules, O₂ molecules and N₂ molecules.", "Our list of phases has no other structure of this formula, so none was compared."], "caution": "Some of these results are doubtful; see the notes after them.", "structure": {"cell": {"a": 7.018, "b": 8.448, "c": 11, "alpha": 75.68, "beta": 87.18, "gamma": 82.87}, "sites": [["C", "2i", 0.1034, 0.0058, 0.287], ["C", "2i", 0.1153, 0.0404, 0.1551], ["C", "2i", 0.1382, 0.1254, 0.3492], ["C", "2i", 0.1594, 0.1913, 0.0872], ["C", "2i", 0.179, 0.2778, 0.2804], ["C", "2i", 0.1904, 0.3133, 0.1487], ["C", "2i", 0.2878, 0.5844, 0.5887], ["C", "2i", 0.298, 0.6498, 0.9059], ["C", "2i", 0.3057, 0.6818, 0.7727], ["C", "2i", 0.3357, 0.7728, 0.9636], ["C", "2i", 0.3453, 0.8347, 0.7009], ["C", "2i", 0.373, 0.9251, 0.8928], ["C", "2i", 0.3775, 0.9533, 0.7627], ["H", "2i", 0.0333, 0.7879, 0.3007], ["H", "2i", 0.0912, 0.6155, 0.1696], ["H", "2i", 0.0849, 0.9477, 0.1083], ["H", "2i", 0.1201, 0.3875, 0.783], ["H", "2i", 0.1307, 0.0973, 0.4508], ["H", "2i", 0.1643, 0.2204, 0.9857], ["H", "2i", 0.2048, 0.3718, 0.3272], ["H", "2i", 0.179, 0.6819, 0.5433], ["H", "2i", 0.2652, 0.4676, 0.57], ["H", "2i", 0.3395, 0.7455, 0.065], ["H", "2i", 0.3548, 0.8625, 0.5997], ["H", "2i", 0.3985, 1.0228, 0.935], ["H", "2i", 0.4302, 0.616, 0.5548], ["O", "2i", 0.0123, 0.3229, 0.7913], ["O", "2i", 0.0565, 0.8618, 0.3556], ["O", "2i", 0.2731, 0.5582, 0.7224], ["O", "2i", 0.4115, 0.1412, 0.5735], ["O", "2i", 0.4651, 0.2128, 0.7437], ["N", "2i", 0.2277, 0.4707, 0.0862], ["N", "2i", 0.2591, 0.4929, 0.9687], ["N", "2i", 0.421, 0.1128, 0.6886]], "relaxed_in": "r²SCAN+rVV10", "before_relaxation": {"source": "a measured one from the Crystallography Open Database", "space_group": "P-1", "cell": {"a": 7.239, "b": 8.674, "c": 11.066, "alpha": 75.29, "beta": 88.5, "gamma": 84.74}, "sites": [["C", "2i", 0.1046, 0.0133, 0.2856], ["C", "2i", 0.1175, 0.0455, 0.1556], ["C", "2i", 0.1378, 0.1303, 0.3461], ["C", "2i", 0.1615, 0.1935, 0.0868], ["C", "2i", 0.1801, 0.2791, 0.2767], ["C", "2i", 0.1918, 0.3126, 0.1466], ["C", "2i", 0.2944, 0.5876, 0.5886], ["C", "2i", 0.2984, 0.6487, 0.9042], ["C", "2i", 0.3073, 0.6818, 0.7728], ["C", "2i", 0.3328, 0.767, 0.9638], ["C", "2i", 0.3471, 0.8327, 0.703], ["C", "2i", 0.3694, 0.9176, 0.8949], ["C", "2i", 0.3761, 0.9465, 0.7663], ["H", "2i", 0.0433, 0.8091, 0.3103], ["H", "2i", 0.078, 0.622, 0.178], ["H", "2i", 0.096, 0.9651, 0.1145], ["H", "2i", 0.098, 0.379, 0.78], ["H", "2i", 0.1315, 0.1079, 0.4347], ["H", "2i", 0.1713, 0.2147, 0.9985], ["H", "2i", 0.2015, 0.3595, 0.3178], ["H", "2i", 0.2027, 0.6739, 0.5473], ["H", "2i", 0.274, 0.4894, 0.5643], ["H", "2i", 0.331, 0.7437, 0.0525], ["H", "2i", 0.3542, 0.8567, 0.6144], ["H", "2i", 0.3895, 0.9994, 0.9349], ["H", "2i", 0.4195, 0.6179, 0.5634], ["O", "2i", 0.0059, 0.3289, 0.7838], ["O", "2i", 0.0571, 0.8706, 0.3565], ["O", "2i", 0.2755, 0.5606, 0.7213], ["O", "2i", 0.4171, 0.1341, 0.579], ["O", "2i", 0.4557, 0.2036, 0.7494], ["N", "2i", 0.2301, 0.4702, 0.0833], ["N", "2i", 0.2598, 0.4905, 0.9675], ["N", "2i", 0.4192, 0.1061, 0.693]]}}, "values": {"formation_energy_eV_per_atom": -0.188, "energy_above_hull_meV_per_atom": 358, "cohesive_energy_eV_per_atom": 4.87, "band_gap_eV": 1.45, "gap_is_direct": false, "least_direct_gap_eV": 1.46, "density_g_per_cm3": 1.54, "volume_Å3_per_atom": 9.22, "magnetic_order": "none", "covalent_groups_of_non_metals_per_formula_unit": {"C13H11N3O4": 1, "H2O": 1}, "dimensions_of_bonding": 0, "is_polar": false, "nearest_neighbours_Å": {"H–O": 0.97, "C–H": 1.08, "O–N": 1.23, "N–N": 1.27, "C–O": 1.33, "C–N": 1.39}, "neighbours": {"C1 and C9": "1 O at 1.33 to 1.34 Å and 2 C at 1.39 to 1.42 Å", "C2, C3, C4, C5, C10, C11 and C12": "1 H at 1.08 to 1.09 Å and 2 C at 1.37 to 1.41 Å (C–C–C 118 to 121°)", "C6, C8 and C13": "1 N at 1.39 to 1.45 Å and 2 C at 1.39 to 1.42 Å", "C7": "3 H at 1.09 Å and 1 O at 1.43 Å", "H1": "1 O at 1.00 Å, facing 1 O at 1.61 Å (O–H···O 177°)", "H2": "1 O at 0.98 Å, facing 1 N at 1.85 Å (O–H···N 164°)", "H3, H5, H6, H7, H8, H9, H10, H11, H12 and H13": "1 C at 1.08 to 1.09 Å", "H4": "1 O at 0.97 Å, facing 1 O at 1.88 Å (O–H···O 160°)", "O1": "2 H at 0.97 and 0.98 Å (104° apart)", "O2": "1 H at 1.00 Å and 1 C at 1.33 Å", "O3": "2 C at 1.34 and 1.43 Å (118° apart)", "O4 and O5": "1 N at 1.23 Å", "N1 and N2": "1 N at 1.27 Å and 1 C at 1.39 Å (N–N–C 115 to 116°)", "N3": "2 O at 1.23 Å (123° apart) and 1 C at 1.45 Å"}, "lowest_mixture_of_other_formulas": [{"formula": "(NH4)2CO3·H2O", "space_group": "Pnma", "share_of_atoms": 0.5, "formation_energy_eV_per_atom": -0.855, "structure_is_from": "OQMD"}, {"formula": "C", "share_of_atoms": 0.338}, {"formula": "NH4CH2O2N", "space_group": "Ibam", "share_of_atoms": 0.162, "formation_energy_eV_per_atom": -0.731, "structure_is_from": "the Materials Project"}], "energy_above_that_mixture_meV_per_atom": 358}, "measured": ["Measured at 193 K: a = 7.239 Å, b = 8.674 Å, c = 11.066 Å, α = 75.29°, β = 88.50° and γ = 84.74° (Acta Crystallographica E, 2006; COD 2208066). The relaxed volume is 6.3% smaller. In the measured cell, the relaxed fractional coordinates put every atom but H within 0.12 Å of its measured place, and every H within 0.26 Å. A measured place of H is often rough, above all where it was found with X-rays, which hardly see H and put it too near the atom that it is bonded to."], "notes_on_the_results": {"notes": ["DFT reaches this structure both by itself and after a learned potential has taken the relaxation's first steps. No distortion of lower symmetry was looked for, except any that an order of spins or orbitals brings, so the crystal may be unstable against one.", "Its volume ends 6% smaller than in the measured structure from which it began. The calculation leaves out thermal and zero-point expansion.", "The strongest bonds, judged by their lengths, form separate C₁₃H₁₁O₄N₃ and H₂O groups, and the shortest contact between those is H–O at 1.61 Å. Between atoms other than H it is O–O at 2.61 Å.", "No moments survive from a start with parallel spins.", "The band gap is indirect, from the zone-boundary point k = (0.5, 0, 0) to the zone-boundary point k = (0.5, 0, 0.5). At their nearest, the two edges' k-points lie 0.29 Å⁻¹ apart. The least direct gap lies at the zone-boundary point k = (0.5, 0, 0). Here k is in the reciprocal axes of the conventional cell.", "In our tests on crystals of molecules, so narrow a gap in r²SCAN+rVV10 was typically 25 to 40% narrower than HSE06's, which may itself be too narrow."]}, "run_times": {"relaxation_and_ground_state": ["The learned potential PET-MAD, first guess at the structure, which DFT may not use (68 atoms): 64 s on 4 vCPUs (AMD EPYC).", "r²SCAN+rVV10 single point, 2 runs (68 atoms, 18 k-points, spin-polarised): 14 to 15 s each on 16 vCPUs (AMD EPYC).", "r²SCAN+rVV10 relaxation, 4 runs (68 atoms): from 12 s (18 k-points, 2 steps) to 53 s (72 k-points, 2 steps) on 16 vCPUs, summing to 2.1 min.", "r²SCAN+rVV10 single point with band energies, 3 runs (68 atoms, 18 k-points): from 12 s (bands at 15 k-points) to 37 s (bands at 96 k-points) on 16 vCPUs (AMD EPYC), summing to 68 s.", "Together these used 65 vCPU-minutes."]}}